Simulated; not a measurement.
{"formula": "Rh2CrSb", "space_group": "I4/mmm", "property": "Bader charges", "method": {"name": "r²SCAN, with Bader's analysis of the density", "program": "our DFT code", "known_error": "In our tests on over 100 crystals, our DFT code's and VASP's mean charges of an element differed by 0.01 e in the median, and by about 0.3 e at most, in perchlorates, where our DFT code's match a calculation with all the electrons."}, "notes": ["A Bader charge is not an oxidation state: in a salt it's usually smaller, and in an alloy it also counts how the atoms share the space.", "Our own script averages the atoms' charges, and gives any maximum of the density on a bond between two like atoms of a non-metal or metalloid to those atoms.", "Electrons between the atoms, as in an electride, count as an atom's unless the density has a maximum there.", "The values leave out spin–orbit coupling.", "The remaining notes are on the crystal's structure and ground state.", "r²SCAN can give a metal moments that are too large, or that the real one lacks, and can choose the wrong order."], "values": {"mean_charges_e": {"Rh": -0.62, "Cr": 0.91, "Sb": 0.34}, "mean_basin_volumes_Å3": {"Rh": 16.7, "Cr": 10.5, "Sb": 17.1}}, "structure": {"cell": {"a": 4.101, "c": 7.251}, "sites": [["Rh", "4d", 0, 0.5, 0.25], ["Cr", "2a", 0, 0, 0], ["Sb", "2b", 0, 0, 0.5]], "relaxed_in": "r²SCAN", "starting_structure": "a calculated one from the Alexandria database"}, "ground_state": {"method": "r²SCAN", "program": "our DFT code", "energy_above_hull_meV_per_atom": 0, "magnetic_order": "antiferromagnetic"}, "run_times": {"this_property": ["Our DFT code, r²SCAN single point with Bader charges (8 atoms, 720 k-points, spin-polarised): 36 s on 4 vCPUs (AMD EPYC)."]}}